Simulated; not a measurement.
{"series": "Crystals in F-43m with 1 Al, 1+1 Li and 1 X in the primitive cell (further candidates)", "what_changes": "the element X, and at times its site or the structure's type", "about": "These values are gathered from the members' own records, and the series may have further members that aren't given here. A pair of members is compared in the methods that have both. The methods disagree on it if two put it in opposite orders, each by more than any stated margin, and it's otherwise too close to tell if one is within that margin. Signs are counted likewise. A percentage is null where the mean size is within the margin. Agreement between methods doesn't show that they're right.", "quantities": [{"quantity": "the mean ρλ at 295 K, in 1e-16 Ω m²", "methods_and_checks": ["Plane-wave PAW DFT, on perfect crystals, each at its functional's own 0 K lattice."], "members": [{"member": "Li2RhAl (space group F-43m)", "note": "In HSE06 the program warned of a possible lower state, with a gap or unpaired spins, though true metals can get that warning too. A search of the primitive cell found none.", "r²SCAN": 9.61, "PBEsol": 9.5, "RPBE": 9.94, "r²SCAN with spin–orbit coupling": 9.68, "LAK": 9.5, "TASK": 9.75, "HSE06": 9.48}, {"member": "Li2PdAl (space group F-43m)", "r²SCAN": 8.25, "PBEsol": 8.17, "RPBE": 8.52, "r²SCAN with spin–orbit coupling": 8.29, "LAK": 8.21, "TASK": 8.28, "HSE06": 8.18}, {"member": "Li2AgAl (space group F-43m)", "note": "In HSE06 the program warned of a possible lower state, with a gap or unpaired spins, though true metals can get that warning too. A search of the primitive cell found none.", "r²SCAN": 8.88, "PBEsol": 8.77, "RPBE": 9.21, "r²SCAN with spin–orbit coupling": 8.91, "LAK": 8.85, "TASK": 8.9, "HSE06": 8.85}], "agreement": {"margin": 0.05, "all methods": {"on_each_member's_sign": {"agree": 3, "disagree": 0}, "on_each_pair's_order": {"agree": 3, "disagree": 0}}, "PBEsol against r²SCAN": {"on_each_member's_sign": {"agree": 3, "disagree": 0}, "on_each_pair's_order": {"agree": 3, "disagree": 0}, "mean_difference": -0.1, "mean_absolute_difference_as_percent_of_the_mean_size": 1.1, "mean_absolute_difference_in_changes_between_members_as_percent_of_their_mean_size": 2.2}, "RPBE against r²SCAN": {"on_each_member's_sign": {"agree": 3, "disagree": 0}, "on_each_pair's_order": {"agree": 3, "disagree": 0}, "mean_difference": 0.31, "mean_absolute_difference_as_percent_of_the_mean_size": 3.5, "mean_absolute_difference_in_changes_between_members_as_percent_of_their_mean_size": 4.4}, "r²SCAN with spin–orbit coupling against r²SCAN": {"on_each_member's_sign": {"agree": 3, "disagree": 0}, "on_each_pair's_order": {"agree": 3, "disagree": 0}, "mean_difference": 0.0467, "mean_absolute_difference_as_percent_of_the_mean_size": 0.5, "mean_absolute_difference_in_changes_between_members_as_percent_of_their_mean_size": 2.9}, "LAK against r²SCAN": {"on_each_member's_sign": {"agree": 3, "disagree": 0}, "on_each_pair's_order": {"agree": 3, "disagree": 0}, "mean_difference": -0.06, "mean_absolute_difference_as_percent_of_the_mean_size": 0.7, "mean_absolute_difference_in_changes_between_members_as_percent_of_their_mean_size": 5.9}, "TASK against r²SCAN": {"on_each_member's_sign": {"agree": 3, "disagree": 0}, "on_each_pair's_order": {"agree": 3, "disagree": 0}, "mean_difference": 0.0633, "mean_absolute_difference_as_percent_of_the_mean_size": 0.7, "mean_absolute_difference_in_changes_between_members_as_percent_of_their_mean_size": 8.8}, "HSE06 against r²SCAN": {"on_each_member's_sign": {"agree": 3, "disagree": 0}, "on_each_pair's_order": {"agree": 3, "disagree": 0}, "mean_difference": -0.0767, "mean_absolute_difference_as_percent_of_the_mean_size": 0.9, "mean_absolute_difference_in_changes_between_members_as_percent_of_their_mean_size": 7.4}}}, {"quantity": "the bulk's mean phonon-limited resistivity at 295 K, in µΩ cm", "methods_and_checks": ["Plane-wave PAW DFT, on perfect crystals, each at its functional's own 0 K lattice. The linearised Boltzmann equation was solved with harmonic phonons and their couplings from density-functional perturbation theory. It leaves out thermal expansion, anharmonicity, defects, and scattering by other electrons or by spins. A mean resistivity is that of the mean conductivity. A mean free path is the Fermi surface's ρλ over the resistivity, unless it's weighted by the current. This method missed its lab check. At room temperature the main method differed from the measured phonon-limited resistivities of 10 compounds by a factor of 1.6 on average (7 too low). Studies of one compound can differ by 70%. It differed from 16 less certain values, most of which include defects' resistance, by a factor of 1.9 on average (15 too low)."], "members": [{"member": "Li2RhAl (space group F-43m)", "r²SCAN": 7.36, "PBEsol": 7.03, "RPBE": 7.61, "r²SCAN with spin–orbit coupling": 7.53}, {"member": "Li2PdAl (space group F-43m)", "r²SCAN": 7.47, "PBEsol": 7.21, "RPBE": 7.97, "r²SCAN with spin–orbit coupling": 7.55}, {"member": "Li2AgAl (space group F-43m)", "r²SCAN": 6.62, "PBEsol": 6.37, "RPBE": 7.41, "r²SCAN with spin–orbit coupling": 6.67}], "agreement": {"margin": 0.05, "all methods": {"on_each_member's_sign": {"agree": 3, "disagree": 0}, "on_each_pair's_order": {"agree": 2, "disagree": 0, "too_close_to_tell": 1}}, "PBEsol against r²SCAN": {"on_each_member's_sign": {"agree": 3, "disagree": 0}, "on_each_pair's_order": {"agree": 3, "disagree": 0}, "mean_difference": -0.28, "mean_absolute_difference_as_percent_of_the_mean_size": 3.9, "mean_absolute_difference_in_changes_between_members_as_percent_of_their_mean_size": 9.4}, "RPBE against r²SCAN": {"on_each_member's_sign": {"agree": 3, "disagree": 0}, "on_each_pair's_order": {"agree": 3, "disagree": 0}, "mean_difference": 0.513, "mean_absolute_difference_as_percent_of_the_mean_size": 7.2, "mean_absolute_difference_in_changes_between_members_as_percent_of_their_mean_size": 63.5}, "r²SCAN with spin–orbit coupling against r²SCAN": {"on_each_member's_sign": {"agree": 3, "disagree": 0}, "on_each_pair's_order": {"agree": 2, "disagree": 0, "too_close_to_tell": 1}, "mean_difference": 0.1, "mean_absolute_difference_as_percent_of_the_mean_size": 1.4, "mean_absolute_difference_in_changes_between_members_as_percent_of_their_mean_size": 14.1}}}, {"quantity": "the mean resistivity of a 10 nm square line with diffuse walls at 295 K, in µΩ cm", "methods_and_checks": ["Plane-wave PAW DFT, on perfect crystals, each at its functional's own 0 K lattice. Each film or square line is a flawless single crystal at 295 K, with the bulk's bands, and with walls that are assumed to scatter every electron diffusely. Grain boundaries, liners, surface states and confinement are left out, so the narrowest widths only show that model's limit. It's solved in the relaxation-time approximation, in which each state takes the transport time of the nearest patch of the Fermi surface in the bulk's full Boltzmann solution for scattering by phonons. A mean is over 192 evenly spread orientations, as for long grains in series. This model passed its lab check on elemental metals' films. With diffuse faces the main method differed from 16 measured rises in resistivity of thin single-crystal films, of 6 elemental metals and nearly all from one laboratory, by 39% on average (12 too low), where our limit for passing is 50%, and gave about half of the one magnet's. It differed from 12 less certain values by a factor of 1.5 on average. An earlier study of this model missed a stricter limit on more films. Lines are unchecked. No compound has a firm check."], "members": [{"member": "Li2RhAl (space group F-43m)", "r²SCAN": 16.5, "PBEsol": 16.0, "RPBE": 17.0, "r²SCAN with spin–orbit coupling": 16.7}, {"member": "Li2PdAl (space group F-43m)", "r²SCAN": 15.3, "PBEsol": 15.0, "RPBE": 16.1, "r²SCAN with spin–orbit coupling": 15.4}, {"member": "Li2AgAl (space group F-43m)", "r²SCAN": 15.1, "PBEsol": 14.8, "RPBE": 16.2, "r²SCAN with spin–orbit coupling": 15.2}], "agreement": {"margin": 0.2, "all methods": {"on_each_member's_sign": {"agree": 3, "disagree": 0}, "on_each_pair's_order": {"agree": 2, "disagree": 0, "too_close_to_tell": 1}}, "PBEsol against r²SCAN": {"on_each_member's_sign": {"agree": 3, "disagree": 0}, "on_each_pair's_order": {"agree": 2, "disagree": 0, "too_close_to_tell": 1}, "mean_difference": -0.367, "mean_absolute_difference_as_percent_of_the_mean_size": 2.3, "mean_absolute_difference_in_changes_between_members_as_percent_of_their_mean_size": 14.3}, "RPBE against r²SCAN": {"on_each_member's_sign": {"agree": 3, "disagree": 0}, "on_each_pair's_order": {"agree": 2, "disagree": 0, "too_close_to_tell": 1}, "mean_difference": 0.8, "mean_absolute_difference_as_percent_of_the_mean_size": 5.1, "mean_absolute_difference_in_changes_between_members_as_percent_of_their_mean_size": 42.9}, "r²SCAN with spin–orbit coupling against r²SCAN": {"on_each_member's_sign": {"agree": 3, "disagree": 0}, "on_each_pair's_order": {"agree": 2, "disagree": 0, "too_close_to_tell": 1}, "mean_difference": 0.133, "mean_absolute_difference_as_percent_of_the_mean_size": 0.9, "mean_absolute_difference_in_changes_between_members_as_percent_of_their_mean_size": 7.1}}}]}